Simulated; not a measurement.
{"formula": "BaAgScTe3", "space_group": "P2_1/m", "property": "electronic permittivity and Born charges", "method": {"name": "HSE06 perturbation theory, with the ions held, on the structure from r²SCAN+rVV10", "program": "dft", "known_error": "In our tests of HSE06 on 19 crystals without moments, the electronic permittivity was typically 2% from the measured one, and at worst 35% too low."}, "notes": ["The indices and the reflectance, at normal incidence, hold well below the gap and above the vibrations, and the polarisability is by Clausius and Mossotti's relation. A single permittivity is a mean over directions, and the single index and the reflectance follow from the mean electronic permittivity. The principal indices are listed lowest first, and the birefringence is their spread.", "Tensors have x along a and y in the plane of a and b, and a Born tensor is that of the atom at its site's listed position, with a row for each direction of the field. An element's sites are numbered in the structure's order.", "The structure's stability wasn't tested in HSE06.", "The values leave out spin–orbit coupling.", "The remaining notes are on the crystal's structure and ground state.", "r²SCAN+rVV10 puts Cu's and Ag's filled d levels too high, so such a compound's gap is typically 0.6 to 1.1 eV too narrow, and can close.", "With spin–orbit coupling a gap in r²SCAN+rVV10 is usually too narrow, so it needn't be nearer the real one than the gap without."], "caution": "Some of these results are doubtful; see the notes after them.", "structure": {"cell": {"a": 8.789, "b": 4.396, "c": 10.037, "beta": 106.37}, "sites": [["Ag", "2e", 0.0779, 0.25, 0.0875], ["Ba", "2e", 0.2126, 0.25, 0.7603], ["Sc", "2e", 0.6805, 0.25, 0.6571], ["Te", "2e", 0.104, 0.25, 0.3727], ["Te", "2e", 0.549, 0.25, 0.3536], ["Te", "2e", 0.735, 0.25, 0.9583]], "relaxed_in": "r²SCAN+rVV10", "starting_structure": "a calculated one from the Alexandria database"}, "values": {"electronic_permittivity": 8.1, "refractive_index": 2.85, "principal_refractive_indices": [2.674, 2.924, 2.931], "birefringence": 0.257, "reflectance_below_the_gap": 0.23, "electronic_polarisability_Å3_per_formula_unit": 31.2, "electronic_permittivity_tensor": [[7.48, 0, 0.6], [0, 8.59, 0], [0.6, 0, 8.22]], "born_charges_e": [{"site": "Ag", "mean": 0.71, "tensor": [[0.69, 0, 0.09], [0, 0.85, 0], [0.31, 0, 0.58]]}, {"site": "Ba", "mean": 3.0, "tensor": [[3.29, 0, -0.58], [0, 2.68, 0], [-0.46, 0, 3.04]]}, {"site": "Sc", "mean": 3.57, "tensor": [[2.43, 0, 0.96], [0, 4.52, 0], [0.56, 0, 3.75]]}, {"site": "Te1", "mean": -2.45, "tensor": [[-2.36, 0, -0.14], [0, -3.02, 0], [-0.21, 0, -1.97]]}, {"site": "Te2", "mean": -2.5, "tensor": [[-2.42, 0, -0.11], [0, -3.01, 0], [-0.09, 0, -2.07]]}, {"site": "Te3", "mean": -2.33, "tensor": [[-1.64, 0, -0.23], [0, -2.02, 0], [-0.11, 0, -3.33]]}]}, "ground_state": {"method": "r²SCAN+rVV10", "program": "dft", "energy_above_hull_meV_per_atom": 0, "magnetic_order": "none"}, "notes_on_the_results": {"notes": ["Those differ slightly, which adds to the error of any difference between the runs, and can by itself fail a check.", "The field's k-mesh was a little too coarse. So HSE06's response is corrected by two thirds of the change that r²SCAN shows from that mesh to a converged one, since HSE06's electronic permittivity changed by about that share in our tests. Uncorrected, the mean electronic permittivity is 7.88.", "Where the gap without exact exchange is narrow or closed, as it is here, HSE06's electronic permittivity can be far off."]}, "run_times": {"this_property": ["HSE06 single point (12 atoms, 30 k-points): 24 s on 16 vCPUs (AMD EPYC).", "HSE06 DFPT permittivity and Born charges with their ground state (12 atoms, 30 k-points): 21 min on 32 vCPUs (AMD EPYC).", "r²SCAN DFPT permittivity and Born charges with their ground state (12 atoms, 30 k-points): 2.4 min on 16 vCPUs (AMD EPYC).", "r²SCAN DFPT permittivity and Born charges with their ground state (12 atoms, 120 k-points, further k-points of its own for the field's response): 2.8 min on 16 vCPUs (AMD EPYC).", "Together these used 13 vCPU-hours."]}}